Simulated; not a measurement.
{"formula": "ZnW2O6", "space_group": "Cc", "property": "piezoelectric response", "method": {"name": "r²SCAN+U (U = 3 eV on W), from the Berry phases and stresses of strained cells, the Born charges and the vibrations at Γ, at 0 K", "program": "dft", "known_error": "In our tests of r²SCAN on three crystals like wurtzite, d₃₃ was 2 to 20% from the measured one, and a soft crystal's coefficients, or those whose electrons' and atoms' parts largely cancel, can be much further off; none of those tests was on a magnet."}, "notes": ["The coefficients are the independent ones of one domain, in Voigt's notation, with x along a and y in the plane of a and b. e is for a held strain, and d for a free crystal. Both change sign in the inverted crystal.", "The values leave out spin–orbit coupling.", "The remaining notes are on the crystal's structure and ground state.", "The gap in r²SCAN+U may be too narrow, but a U on Mo or W can also open a gap in a crystal that is really a metal.", "The magnetic orders were compared without spin–orbit coupling, which is strong on W, and can change which is lowest.", "r²SCAN+U can choose the wrong magnetic order, or give one to a crystal that really has none.", "A U can give moments to a compound with one d electron that really has none, as it does the metal SrVO₃, and VO₂, whose ions really pair.", "With a U, an order of the d orbitals can distort a crystal far more than it really does."], "caution": "Some of these results are doubtful; see the notes after them.", "values": {"largest_longitudinal_e_C_per_m2": null, "largest_longitudinal_d_pC_per_N": null, "largest_shear_d_pC_per_N": null, "size_of_hydrostatic_d_pC_per_N": null, "largest_longitudinal_g_mV_m_per_N": null, "largest_thickness_coupling_k2_percent": null, "largest_shear_thickness_coupling_k2_percent": null, "largest_clamped_film_e31f_C_per_m2": null, "largest_harvesting_figure_GPa": null, "e_C_per_m2": null, "d_pC_per_N": null}, "structure": {"cell": {"a": 10.15, "b": 11.252, "c": 8.978, "beta": 123.74}, "sites": [["Zn", "4a", 0, 0.1228, 0], ["Zn", "4a", 0.0006, 0.3758, 0.501], ["W", "4a", 0.1022, 0.1296, 0.7409], ["W", "4a", 0.11, 0.3798, 0.2476], ["W", "4a", 0.3559, 0.1254, 0.2555], ["W", "4a", 0.3664, 0.3739, 0.7591], ["O", "4a", 0.0054, 0.4878, 0.3122], ["O", "4a", 0.0061, 0.2376, 0.8207], ["O", "4a", 0.1792, 0.2632, 0.6792], ["O", "4a", 0.1815, 0.2425, 0.1854], ["O", "4a", 0.1845, 0.4886, 0.6801], ["O", "4a", 0.1858, 0.005, 0.1901], ["O", "4a", 0.3085, 0.3733, 0.4961], ["O", "4a", 0.3125, 0.124, 0.0122], ["O", "4a", 0.42, 0.3743, 0.0023], ["O", "4a", 0.4261, 0.1222, 0.4923], ["O", "4a", 0.4917, 0.2391, 0.8108], ["O", "4a", 0.4958, 0.491, 0.3177]], "relaxed_in": "r²SCAN+U (U = 3 eV on W)", "starting_structure": "a calculated one from the Alexandria database"}, "ground_state": {"method": "r²SCAN+U", "program": "dft", "energy_above_hull_meV_per_atom": 105, "magnetic_order": "ferrimagnetic"}, "notes_on_the_results": {"notes": ["Those differ slightly, which adds to the error of any difference between the runs, and can by itself fail a check.", "No reliable coefficients were found. With the atoms free, the lowest eigenvalue of the elastic constants, which counts a shear's constant twice, is −62.2 GPa, and still −11.0 GPa with the vibrations and strains stiffened by their likely error, so in this method the structure is mechanically unstable. The lowest eigenvalue belongs to the strain ε₄, with x along a and y in the plane of a and b. What the strained cells gave in r²SCAN+U follows. Those numbers are for a cell that is held in this shape, and don't count as results. Elastic constants, with the atoms free and no field: C₁₁ = 262, C₁₂ = 172, C₁₃ = 92.7, C₂₂ = 370, C₂₃ = 48.2, C₃₃ = 376, C₄₄ = −30.9, C₅₅ = 58.8, C₆₆ = 118, C₁₅ = −1.2, C₂₅ = −1.1, C₃₅ = 6.7 and C₄₆ = 5.5 GPa. Piezoelectric stress coefficients, with x along a and y in the plane of a and b: e₁₁ = −0.70, e₁₂ = 0.41, e₁₃ = −0.34, e₁₅ = 0.10, e₂₄ = −2.16, e₂₆ = −0.06, e₃₁ = −0.39, e₃₂ = −0.49, e₃₃ = −0.47 and e₃₅ = 0.30 C/m².", "The remaining notes are on the crystal's structure and ground state.", "The crystal's relaxation began in space group Pmn2_1 with 18 atoms in the primitive cell, and didn't keep that symmetry."]}, "run_times": {"this_property": ["r²SCAN+U finite-difference Γ-point phonons with their ground state (36 atoms, 60 k-points, spin-polarised): 3.2 h on 16 vCPUs (AMD EPYC).", "r²SCAN+U single point with Berry-phase polarisation, 109 runs (36 atoms, 5×5×5 k-mesh, spin-polarised): 7.0 to 25 min each on 16 vCPUs, summing to 19 h.", "HSE06 single point (36 atoms, 3×3×3 k-mesh, spin-polarised): 32 min on 16 vCPUs (AMD EPYC).", "PBEsol+U single point, 2 runs (36 atoms, 3×3×3 k-mesh, spin-polarised): 69 to 73 s each on 4 vCPUs (AMD EPYC).", "PBEsol+U single point (36 atoms, 100 k-points, spin-polarised): 46 s on 16 vCPUs (AMD EPYC).", "PBEsol+U search for the lowest filling of the orbitals (36 atoms, 9 k-points, spin-polarised, light settings): 3.8 min on 4 vCPUs (AMD EPYC).", "PBEsol+U single point with band energies, 3 runs (36 atoms, 100 k-points, spin-polarised): from 67 s (bands at 20 k-points) to 79 s (bands at 46 k-points) on 16 vCPUs (AMD EPYC), summing to 3.5 min.", "PBEsol+U DFPT permittivity and Born charges with their ground state (36 atoms, 60 k-points, 96-point k-mesh for the field's response in a reduced basis, spin-polarised): 13 min on 32 vCPUs (AMD EPYC).", "r²SCAN+U single point with Berry-phase polarisation, 9 runs (36 atoms, 180 k-points, spin-polarised): 2.1 to 4.7 min each on 16 vCPUs (AMD EPYC), summing to 29 min.", "Together these used 372 vCPU-hours."]}}